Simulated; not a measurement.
{"formula": "LaCoAg", "space_group": "Pmma", "property": "orbital make-up of the electronic states", "method": {"name": "r²SCAN, with Löwdin's projections of the states", "program": "our DFT code", "known_error": "In our tests on 61 crystals, our DFT code and VASP agreed within 0.05 eV on a centre and 1 point on a share nine times in ten, but another choice of orbitals often changes a share by 10 to 60% of itself, and typically moves a centre by 0.1 eV, or by 0.3 for an early metal's d and 0.7 for a metal's p."}, "notes": ["Our DFT code projects the states on free atoms' orbitals, made orthogonal by Löwdin's method, and our own script averages over energy, so counts and shares are approximate.", "A shell's centre is the mean energy of the middle 80% of its filled states, over all its element's atoms, and its marks are the means around their 10% and 90% points. Its count includes its share of the bonds, so a formally empty shell has one too.", "Energies are from the Fermi level, and states are counted down to −12 eV, or −17 for La 5d. A shell may have gaps between its marks, so its centre is a mean and needn't be a level. Weight in a distant band can pull a mark far out, and the centre too.", "Densities of states are of both spins, and are converged to about 5%, except beside narrow peaks and in dips. Those at the Fermi level are averaged over about 0.1 eV, so beside a steep edge they take in its tail.", "The rest of the states lies in shells that aren't named, such as most elements' outer s, or in no orbital, as between the atoms. Most metals' empty p shells aren't projected on, so their neighbours' counts and shares take in part of that weight.", "The d shell of La is wide enough to take in part of the neighbours' states, so its weight in the filled states and at the Fermi level can be too high.", "The f shell of La is empty in the free atom, so its count is mixed in from other states, and its weight in the filled states and at the Fermi level depends much on the projection.", "The remaining notes are on the crystal's structure and ground state.", "r²SCAN puts the magnetic metals Cr, Fe and Co too low in energy beside many of their compounds, so one that has been made can seem unstable, most of all where that element is among its competing phases.", "r²SCAN can give a metal moments that are too large, or that the real one lacks, and can choose the wrong order."], "structure": {"cell": {"a": 4.217, "b": 4.087, "c": 7.941}, "sites": [["La", "2e", 0.25, 0, 0.2137], ["Co", "2f", 0.25, 0.5, 0.9439], ["Ag", "2f", 0.25, 0.5, 0.6081]], "relaxed_in": "r²SCAN", "starting_structure": "a calculated one from the Alexandria database"}, "values": {"filled_shells": {"La 5d": {"electrons_per_atom": 2.3, "centre_eV": -2.08, "lower_mark_eV": -4.7, "upper_mark_eV": -0.5}, "La 4f": {"electrons_per_atom": 0.2, "centre_eV": -1.64, "lower_mark_eV": -4.4, "upper_mark_eV": -0.3}, "Co 3d": {"electrons_per_atom": 7.8, "centre_eV": -2.11, "lower_mark_eV": -3.6, "upper_mark_eV": -0.8}, "Ag 4d": {"electrons_per_atom": 9.8, "centre_eV": -5.2, "lower_mark_eV": -5.9, "upper_mark_eV": -4.4}}, "states_at_the_fermi_level_per_eV_per_atom": 0.55, "mean_states_per_eV_per_atom_in_ranges_from_the_fermi_level": {"−1.5 to 0 eV": 0.9, "−0.3 to 0 eV": 0.42, "0 to 0.3 eV": 0.68, "0 to 1.5 eV": 1.03}, "shares_at_the_fermi_level_percent": {"La 5d": 37, "Co 3d": 33, "La 4f": 4, "Ag 4d": 2, "the rest": 25}, "states_at_the_fermi_level_per_eV_per_atom_of_its_element": {"La 5d": 0.6, "La 4f": 0.065, "Co 3d": 0.54, "Ag 4d": 0.027}}, "ground_state": {"method": "r²SCAN", "program": "our DFT code", "energy_above_hull_meV_per_atom": 82, "magnetic_order": "antiferromagnetic"}, "notes_on_the_results": {"notes": ["Within 1.5 eV of the Fermi level the density of states, per eV and atom and averaged over about 0.1 eV, is highest (1.47) at +1.35 eV. Within 1.5 eV of the Fermi level it is lowest (0.39) at −0.20 eV.", "The remaining notes are on the crystal's structure and ground state.", "The crystal's relaxation began in space group Cmcm with 6 atoms in the primitive cell, and didn't keep that symmetry."]}, "run_times": {"this_property": ["Our DFT code, r²SCAN single point with density of states (12 atoms, 225 k-points, 1,296-point k-mesh for the density of states, spin-polarised): 1.8 min on 16 vCPUs (AMD EPYC)."]}}